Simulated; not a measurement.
{"formula": "K2O", "space_group": "Fm-3m", "property": "relaxed structure and ground state", "method": {"name": "PBE", "program": "VASP 6.6.1", "in_general": "The crystal is relaxed with density functional theory in VASP, a plane-wave PAW code, using PBE, a GGA functional, with spin. DFT starts from a learned potential's guess (PET-MAD or PET-OMat) where that lies near the starting structure, and from the starting structure too where the guess goes far. A few collinear magnetic orders are tried wherever a moment survives, and the relaxation keeps the starting symmetry unless such an order lowers it. All this is at 0 K, for perfectly ordered crystals, without zero-point energy, spin–orbit coupling, a Hubbard U or long-range dispersion forces. VASP gives the energies, forces and stresses, and our own optimiser moves the atoms and the cell, with the stress corrected for the finite cutoff."}, "values": {"volume_Å3_per_atom": 22.55, "density_g_per_cm3": 2.31, "formation_energy_eV_per_atom": -1.018, "band_gap_eV": 1.74, "least_direct_gap_eV": 2.19, "magnetic_order": "none"}, "structure": {"cell": {"a": 6.468}, "sites": [["K", "8c", 0.25, 0.25, 0.25], ["O", "4a", 0, 0, 0]], "relaxed_in": "PBE", "starting_structure": "a measured one from the Crystallography Open Database", "before_relaxation": {"space_group": "Fm-3m", "cell": {"a": 6.436}, "sites": [["K", "8c", 0.25, 0.25, 0.25], ["O", "4a", 0, 0, 0]]}}, "measured": ["Measured at an unlisted temperature: a = 6.436 Å (Zintl et al., Zeitschrift für Elektrochemie und angewandte physikalische Chemie 40, 588, 1934; COD 1010878). Cells that old were often given in kX units, and so may be 0.2% too short. The relaxed volume is 1.5% larger."], "notes_on_the_results": {"notes": ["Relaxed K₂O: space group Fm-3m, 3 atoms in the primitive cell, 22.55 Å³ per atom, 2.31 g/cm³", "Neighbours: K has 4 O at 2.80 Å [KO₄ tetrahedron]. O has 8 K at 2.80 Å [OK₈ cube]. The shortest K–K distance is 3.23 Å.", "Formation energy: −1.018 eV per atom, from bcc K (space group Im-3m) and O₂ molecules.", "Magnetism: no moments survive from a start with parallel spins.", "Band gap (PBE): 1.74 eV, indirect, from X to Γ. The least direct gap is 2.19 eV, at Γ."]}, "run_times": {"this_calculation": ["VASP, PBE single point, 2 runs (3 atoms): 10 s (4×4×4 k-mesh, spin-polarised, light settings) and 11 s (7×7×7 k-mesh) on 16 vCPUs.", "The learned potential PET-OMat, finite-difference Hessian to precondition DFT's relaxation (3 atoms): 11 s on 4 vCPUs (Intel Xeon).", "VASP, PBE relaxation (3 atoms, 4×4×4 k-mesh, 3 steps): 16 s on 16 vCPUs (Intel Xeon).", "VASP, PBE single point with band energies (3 atoms, 5×5×5 k-mesh, bands at 75 k-points): 18 s on 16 vCPUs (AMD EPYC).", "Together these used 15 vCPU-minutes."]}}